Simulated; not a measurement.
{"material": "amorphous SiO₂/largely crystalline HfO₂ with an oxide layer of 50% B and 50% Ra", "family": "dipole layers between amorphous silica and largely crystalline hafnia", "design": {"dopant": "Ra", "codopant": "B", "share": 50}, "added_cations_1e14_per_cm2": {"B": 3.63, "Ra": 3.63}, "method": "Learned potentials made this structure. NEP89 quenched the two films, and PET-MAD relaxed them, and then, with every mass set to 25 u, melted the middle of the stack at 5000 K, held it at 3200 K for 4.5 ps, cooled it to 1400 K in 9 ps and then to 100 K, and relaxed it. r²SCAN at 500 eV (PAW, Γ point, dipole correction) then relaxed it for up to 12 steps, towards 0.12 eV/Å. Atoms tagged 0 stayed where the potentials put them, and those tagged 2 moved as one body. The undoped stacks' and crystalline oxides' values were calculated beforehand in the DFT code, with the same PAW files. A threshold shift is the vacuum step of a blank, which is the same stack with a layer of HfO₂, less this stack's.", "check_against_measurements": "This method missed its check: for six elements, differences between mean shifts were 0.32 V off, where 0.25 was allowed and predicting no change gives 0.44. That supports a large change's direction, and not its size. The other quantities are unchecked. No measured shift was compared for B. No measured shift was compared for Ra.", "limits": "There is no silicon channel, gate metal or fixed charge, and the layer was put at the interface by hand. The potentials have no explicit long-range electrostatics. PET-MAD's energies favour large dipoles more than r²SCAN's do, so it probably exaggerates differences between layers. The slab's free faces can set its gap. The melt's height is fixed by an assumed volume for each oxide, which the added thickness mostly repeats.", "note": "This is one small glass. Its step scatters from glass to glass by 0.6 to 1.2 V, depending on the layer, so only the mean of many is a prediction. A state's shares are as the DFT code divides it among the atoms, and another division would give other shares.", "zero_of_the_shifts": "The blank only adds HfO₂ to HfO₂, which should shift nothing, yet its vacuum step lies 0.26 ± 0.05 V from that of the stack with no layer, for an unknown cause. So the zero of these shifts is unsure by about that much, and those from the blank were mostly more negative than the measured ones.", "threshold_shift_of_all_cells_V": {"mean": -0.933, "standard_error": 0.08, "cells": 128, "mean_from_the_stack_with_no_layer": -0.669}, "r2SCAN": {"vacuum_step_hafnia_less_silica_eV": -0.091, "slab_gap_eV": 3.705, "highest_filled_state_shares": {"O": 0.92, "Si": 0.0, "Hf": 0.01, "Ra": 0.05, "B": 0.02}, "lowest_empty_state_shares": {"O": 0.71, "Si": 0.19, "Hf": 0.01, "Ra": 0.07, "B": 0.02}, "threshold_shift_V": -1.554, "largest_force_left_eV_per_angstrom": 1.089, "dopants": {"B": {"effective_coordination_number": 2.69, "oxygen_bond_angstrom": 1.346, "share_of_its_oxygens_on_Si": 0.1, "share_of_its_oxygens_on_Hf": 0.5}, "Ra": {"effective_coordination_number": 5.37, "oxygen_bond_angstrom": 2.74, "share_of_its_oxygens_on_Si": 0.24, "share_of_its_oxygens_on_Hf": 0.57}}, "Si_O_Si_bridges": 48, "oxygens_on_one_Si": 1, "O_O_bonds": 0}, "structure_from_the_learned_potentials": {"cell_angstrom": [10.5, 10.5, 29.0], "elements": "O Si Si O O Si Si O O Si O O Si O O O O O Si O O O O O O O O O Si O O Si O O O Si Si O O O Si O O O Si O O Si O O Si Si Si O Si O O O O Si O O Si Si Si O Si Si O O O O O O Hf O Hf Hf O O O O Hf Hf O Hf O O O O O O Hf Hf O O Hf Hf O O Hf O O Hf Hf O O O O Hf Hf O O Hf O O Hf O O O O O Hf O O Hf O Hf O Hf O O O O Hf O O O Hf O O O O Hf O Ra O O O Ra Ra O B O Ra O B O B O B O", "tags": "011101000001011010001111010101010000000011110111101000111001010111011001112211222121221112221211221122122221111211211122121212111222221211221121111111111111111111", "positions_angstrom": [[0.079, 10.281, 7.472], [7.355, 2.742, 11.31], [6.922, 5.557, 10.578], [1.178, 3.539, 9.593], [1.404, 2.57, 7.269], [6.386, 3.215, 8.816], [5.028, 10.358, 6.837], [2.867, 2.865, 5.158], [10.083, 4.404, 7.492], [9.795, 4.608, 5.881], [2.537, 8.238, 8.241], [7.616, 4.38, 11.555], [1.362, 2.436, 5.647], [9.113, 8.575, 11.467], [4.543, 0.28, 10.783], [9.0, 10.304, 5.313], [4.485, 8.147, 10.065], [5.268, 10.115, 8.416], [1.043, 3.939, 8.068], [8.203, 4.44, 5.53], [8.636, 9.144, 8.943], [5.621, 6.099, 11.377], [0.518, 2.547, 11.776], [0.629, 9.095, 9.831], [4.459, 1.349, 6.533], [0.116, 0.041, 12.064], [0.972, 0.906, 5.257], [3.181, 6.76, 11.865], [0.024, 10.211, 5.835], [9.186, 6.8, 14.32], [4.045, 9.175, 6.304], [4.598, 1.896, 10.771], [6.815, 3.069, 7.313], [0.403, 8.743, 5.314], [2.076, 5.134, 7.674], [9.358, 0.05, 8.525], [3.682, 5.298, 7.896], [0.218, 3.483, 5.12], [10.279, 6.094, 5.431], [7.656, 1.917, 5.194], [4.255, 6.662, 10.664], [1.197, 8.114, 12.165], [7.796, 6.833, 10.134], [3.145, 2.469, 11.194], [0.621, 7.326, 6.054], [3.884, 5.585, 9.494], [5.837, 2.377, 11.778], [5.232, 9.571, 9.938], [6.694, 9.283, 10.593], [2.228, 7.192, 5.843], [0.172, 9.052, 11.412], [4.264, 2.882, 6.004], [7.805, 0.562, 6.058], [8.265, 0.832, 7.604], [10.002, 1.348, 11.361], [5.002, 2.512, 9.32], [6.464, 4.785, 9.234], [6.435, 10.212, 6.054], [4.238, 3.925, 7.262], [1.507, 6.477, 11.678], [4.31, 6.599, 7.142], [1.162, 6.604, 10.047], [3.308, 7.849, 6.852], [1.767, 3.342, 11.067], [1.119, 7.817, 8.929], [9.77, 0.997, 9.797], [7.058, 3.302, 5.742], [8.044, 8.443, 10.272], [1.992, 4.744, 11.756], [5.545, 3.432, 5.125], [0.199, 7.421, 7.638], [8.562, 1.909, 12.017], [9.956, 7.213, 20.207], [5.225, 5.658, 18.038], [4.288, 3.726, 22.354], [0.406, 3.729, 23.828], [6.147, 8.964, 19.697], [3.357, 7.314, 18.522], [5.703, 5.481, 21.871], [3.174, 5.476, 22.066], [2.848, 0.225, 23.877], [0.328, 6.007, 12.794], [6.951, 1.976, 23.454], [0.774, 5.5, 19.777], [8.425, 5.477, 22.066], [6.952, 8.975, 23.455], [1.8, 3.685, 19.947], [9.785, 0.267, 20.221], [10.138, 5.103, 18.162], [8.097, 7.225, 23.878], [5.657, 3.729, 23.826], [5.701, 1.979, 21.869], [3.271, 3.6, 18.481], [1.703, 8.974, 23.456], [7.151, 0.311, 19.932], [9.778, 3.646, 20.242], [1.702, 5.475, 23.457], [4.289, 7.227, 22.356], [10.072, 9.361, 18.155], [2.458, 5.463, 18.202], [1.702, 1.976, 23.454], [0.406, 0.229, 23.828], [0.965, 6.574, 15.027], [9.54, 3.726, 22.354], [9.538, 7.228, 22.355], [0.406, 7.231, 23.83], [0.452, 1.98, 21.871], [8.606, 0.139, 16.121], [4.705, 9.048, 18.255], [8.622, 0.212, 18.439], [6.084, 5.605, 19.882], [3.175, 8.975, 22.066], [4.044, 3.604, 16.515], [8.769, 3.645, 18.454], [8.098, 0.225, 23.877], [1.91, 7.222, 19.933], [5.589, 2.295, 16.454], [4.583, 3.733, 20.084], [2.847, 7.223, 23.879], [3.174, 1.978, 22.065], [7.149, 7.19, 19.733], [8.424, 8.977, 22.066], [3.272, 0.154, 18.714], [2.848, 3.726, 23.88], [1.842, 0.17, 20.1], [9.538, 0.227, 22.353], [4.684, 1.794, 18.264], [6.027, 1.995, 19.771], [7.327, 9.198, 17.993], [4.287, 0.227, 22.354], [5.656, 0.231, 23.827], [0.453, 5.481, 21.872], [8.424, 1.978, 22.064], [5.656, 7.23, 23.83], [0.649, 8.909, 19.77], [0.453, 8.98, 21.87], [6.675, 3.56, 15.191], [4.589, 7.192, 20.168], [6.953, 5.475, 23.456], [5.703, 8.98, 21.872], [4.6, 0.257, 20.248], [7.144, 3.86, 19.686], [8.098, 3.725, 23.879], [0.705, 1.923, 19.777], [9.837, 1.963, 18.201], [3.158, 5.325, 14.484], [2.179, 1.863, 18.234], [4.161, 6.98, 16.43], [7.213, 2.031, 17.871], [6.094, 9.039, 15.793], [9.474, 7.223, 16.873], [6.074, 5.778, 15.778], [6.928, 4.665, 15.94], [7.511, 2.485, 9.738], [9.234, 4.045, 13.94], [2.209, 8.968, 18.169], [9.375, 0.932, 15.49], [5.134, 0.738, 15.544], [0.004, 6.624, 14.059], [10.075, 1.742, 14.858], [5.149, 6.114, 16.758], [7.952, 4.719, 16.802]]}, "structure_after_r2SCAN": {"cell_angstrom": [10.5, 10.5, 29.0], "elements": "O Si Si O O Si Si O O Si O O Si O O O O O Si O O O O O O O O O Si O O Si O O O Si Si O O O Si O O O Si O O Si O O Si Si Si O Si O O O O Si O O Si Si Si O Si Si O O O O O O Hf O Hf Hf O O O O Hf Hf O Hf O O O O O O Hf Hf O O Hf Hf O O Hf O O Hf Hf O O O O Hf Hf O O Hf O O Hf O O O O O Hf O O Hf O Hf O Hf O O O O Hf O O O Hf O O O O Hf O Ra O O O Ra Ra O B O Ra O B O B O B O", "tags": "011101000001011010001111010101010000000011110111101000111001010111011001112211222121221112221211221122122221111211211122121212111222221211221121111111111111111111", "positions_angstrom": [[0.079, 10.281, 7.472], [7.389, 2.789, 11.32], [6.968, 5.576, 10.49], [1.152, 3.502, 9.573], [1.404, 2.57, 7.269], [6.404, 3.215, 8.819], [5.028, 10.358, 6.837], [2.867, 2.865, 5.158], [10.083, 4.404, 7.492], [9.795, 4.608, 5.881], [2.537, 8.238, 8.241], [7.663, 4.429, 11.476], [1.362, 2.436, 5.647], [9.086, 8.525, 11.453], [4.539, 0.341, 10.786], [9.0, 10.304, 5.313], [4.435, 8.195, 10.076], [5.268, 10.115, 8.416], [1.043, 3.939, 8.068], [8.203, 4.44, 5.53], [8.609, 9.161, 8.924], [5.709, 6.175, 11.284], [0.587, 2.458, 11.749], [0.577, 9.109, 9.801], [4.459, 1.349, 6.533], [0.025, 0.013, 12.069], [0.972, 0.906, 5.257], [3.322, 6.699, 11.909], [0.024, 10.211, 5.835], [9.867, 7.018, 14.842], [4.045, 9.175, 6.304], [4.612, 1.968, 10.785], [6.815, 3.069, 7.313], [0.403, 8.743, 5.314], [2.076, 5.134, 7.674], [9.358, 0.05, 8.525], [3.682, 5.298, 7.896], [0.218, 3.483, 5.12], [10.279, 6.094, 5.431], [7.656, 1.917, 5.194], [4.298, 6.681, 10.646], [1.194, 8.159, 12.143], [7.856, 6.832, 10.02], [3.197, 2.648, 11.188], [0.621, 7.326, 6.054], [3.904, 5.591, 9.486], [5.865, 2.428, 11.776], [5.209, 9.604, 9.952], [6.673, 9.264, 10.589], [2.228, 7.192, 5.843], [0.136, 9.043, 11.388], [4.264, 2.882, 6.004], [7.805, 0.562, 6.058], [8.265, 0.832, 7.604], [9.989, 1.345, 11.355], [5.017, 2.524, 9.308], [6.487, 4.797, 9.164], [6.435, 10.212, 6.054], [4.238, 3.925, 7.262], [1.682, 6.538, 11.898], [4.31, 6.599, 7.142], [1.25, 6.673, 10.151], [3.308, 7.849, 6.852], [1.74, 3.389, 11.058], [1.13, 7.796, 8.966], [9.758, 1.002, 9.787], [7.058, 3.302, 5.742], [8.028, 8.439, 10.24], [1.618, 4.812, 11.734], [5.545, 3.432, 5.125], [0.199, 7.421, 7.638], [8.59, 1.953, 12.022], [11.347, 8.105, 20.528], [6.382, 6.677, 18.426], [5.734, 4.629, 22.705], [1.852, 4.632, 24.179], [7.529, 9.884, 20.002], [4.726, 8.203, 18.905], [7.149, 6.384, 22.222], [4.62, 6.379, 22.417], [4.294, 1.128, 24.227], [1.24, 6.28, 13.561], [8.397, 2.878, 23.805], [2.123, 6.39, 20.084], [9.871, 6.379, 22.417], [8.398, 9.878, 23.805], [3.197, 4.589, 20.33], [11.21, 1.178, 20.572], [11.479, 5.976, 18.47], [9.543, 8.127, 24.229], [7.103, 4.632, 24.177], [7.147, 2.882, 22.22], [4.657, 4.505, 18.888], [3.149, 9.876, 23.807], [8.576, 1.206, 20.297], [11.196, 4.575, 20.604], [3.148, 6.378, 23.808], [5.735, 8.129, 22.706], [11.422, 10.233, 18.524], [3.733, 6.332, 18.526], [3.148, 2.878, 23.805], [1.852, 1.132, 24.178], [1.586, 7.64, 15.462], [10.986, 4.629, 22.705], [10.984, 8.13, 22.705], [1.852, 8.133, 24.181], [1.898, 2.883, 22.222], [10.127, 1.211, 16.509], [6.057, 9.922, 18.59], [10.03, 1.12, 18.766], [7.469, 6.497, 20.186], [4.621, 9.878, 22.417], [5.4, 4.536, 16.935], [10.119, 4.554, 18.867], [9.544, 1.128, 24.228], [3.298, 8.098, 20.298], [7.0, 3.296, 16.858], [5.992, 4.648, 20.438], [4.293, 8.126, 24.23], [4.62, 2.881, 22.416], [8.522, 8.093, 19.988], [9.87, 9.88, 22.417], [4.66, 1.056, 19.096], [4.294, 4.628, 24.231], [3.254, 1.087, 20.481], [10.984, 1.13, 22.704], [6.082, 2.682, 18.627], [7.452, 2.88, 20.135], [8.64, 10.203, 18.274], [5.733, 1.13, 22.704], [7.102, 1.133, 24.178], [1.899, 6.383, 22.223], [9.87, 2.88, 22.415], [7.102, 8.132, 24.18], [2.043, 9.811, 20.106], [1.899, 9.882, 22.221], [8.116, 4.653, 15.745], [5.993, 8.102, 20.548], [8.399, 6.378, 23.807], [7.149, 9.882, 22.222], [6.026, 1.13, 20.596], [8.542, 4.734, 20.197], [9.544, 4.628, 24.23], [2.105, 2.826, 20.127], [11.234, 2.89, 18.57], [3.501, 6.012, 15.563], [3.57, 2.77, 18.594], [5.284, 7.868, 16.747], [8.616, 2.976, 18.281], [7.272, 9.967, 16.038], [10.371, 8.144, 17.448], [7.357, 6.863, 16.216], [8.216, 5.78, 16.514], [7.523, 2.496, 9.746], [9.677, 4.606, 13.58], [3.576, 9.886, 18.572], [10.711, 2.204, 15.946], [6.705, 1.867, 15.704], [0.696, 7.109, 14.638], [11.181, 3.204, 15.32], [6.325, 7.074, 17.101], [8.889, 5.798, 17.687]]}, "run_times": ["melt and quench of 2 cells with the learned potential PET-MAD, 64 runs (162 atoms): 3,363 to 5,382 s each on 4 vCPUs (AMD EPYC).", "r²SCAN relaxation, 128 runs (162 atoms): 277 to 1,927 s each on 16 vCPUs (AMD EPYC, Intel Xeon).", "HSE06 single point, 4 runs (162 atoms): 402 to 919 s each on 16 vCPUs (AMD EPYC, Intel Xeon)."]}